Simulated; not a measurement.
{"material": "amorphous SiO₂/largely crystalline HfO₂ with an oxide layer of Sn", "family": "dipole layers between amorphous silica and largely crystalline hafnia", "design": {"dopant": "Sn", "codopant": null, "share": 50}, "added_cations_1e14_per_cm2": {"Sn": 7.26}, "method": "Learned potentials made this structure. NEP89 quenched the two films, and PET-MAD relaxed them, and then, with every mass set to 25 u, melted the middle of the stack at 5000 K, held it at 3200 K for 4.5 ps, cooled it to 1400 K in 9 ps and then to 100 K, and relaxed it. r²SCAN at 500 eV (PAW, Γ point, dipole correction) then relaxed it for up to 12 steps, towards 0.12 eV/Å. Atoms tagged 0 stayed where the potentials put them, and those tagged 2 moved as one body. The undoped stacks' and crystalline oxides' values were calculated beforehand in the DFT code, with the same PAW files. A threshold shift is the vacuum step of a blank, which is the same stack with a layer of HfO₂, less this stack's.", "check_against_measurements": "This method missed its check: for six elements, differences between mean shifts were 0.32 V off, where 0.25 was allowed and predicting no change gives 0.44. That supports a large change's direction, and not its size. The other quantities are unchecked. No measured shift was compared for Sn.", "limits": "There is no silicon channel, gate metal or fixed charge, and the layer was put at the interface by hand. The potentials have no explicit long-range electrostatics. PET-MAD's energies favour large dipoles more than r²SCAN's do, so it probably exaggerates differences between layers. The slab's free faces can set its gap. The melt's height is fixed by an assumed volume for each oxide, which the added thickness mostly repeats.", "note": "This is one small glass. Its step scatters from glass to glass by 0.6 to 1.2 V, depending on the layer, so only the mean of many is a prediction. A state's shares are as the DFT code divides it among the atoms, and another division would give other shares.", "zero_of_the_shifts": "The blank only adds HfO₂ to HfO₂, which should shift nothing, yet its vacuum step lies 0.26 ± 0.05 V from that of the stack with no layer, for an unknown cause. So the zero of these shifts is unsure by about that much, and those from the blank were mostly more negative than the measured ones. This layer's mean shift is negative from the blank and positive from the stack with no layer, so the calculation doesn't show which way it moves a threshold.", "threshold_shift_of_all_cells_V": {"mean": -0.005, "standard_error": 0.066, "cells": 121, "mean_from_the_stack_with_no_layer": 0.246}, "r2SCAN": {"vacuum_step_hafnia_less_silica_eV": -1.705, "slab_gap_eV": 3.04, "highest_filled_state_shares": {"O": 0.95, "Si": 0.0, "Hf": 0.05, "Sn": 0.0}, "lowest_empty_state_shares": {"O": 0.58, "Si": 0.03, "Hf": 0.07, "Sn": 0.33}, "threshold_shift_V": 0.415, "largest_force_left_eV_per_angstrom": 0.259, "dopants": {"Sn": {"effective_coordination_number": 5.07, "oxygen_bond_angstrom": 2.034, "share_of_its_oxygens_on_Si": 0.33, "share_of_its_oxygens_on_Hf": 0.63}}, "Si_O_Si_bridges": 42, "oxygens_on_one_Si": 12, "O_O_bonds": 0}, "structure_from_the_learned_potentials": {"cell_angstrom": [10.5, 10.5, 30.0], "elements": "O Si O Si O O O Si Si Si Si O O O O O O O Si O O O O O O O O Si Si O O O Si Si Si Si O O O O O Si O Si Si O O Si O O O Si Si Si O O Si O O O O O O O O O O Si Si O O Si O O O Hf Hf O O O O Hf Hf O O Hf O O O Hf Hf O Hf O O O O O O Hf Hf Hf O Hf Hf O O O O O O O O O Hf Hf Hf O O O O Hf Hf O O O Hf O O Hf O Hf Hf O Hf O O O O Hf O O O O O Sn Sn O Sn O Sn Sn O Sn O O O O O O O O O O O Sn Sn O", "tags": "000111001000100001110011001000101100001100001110000111111100111110111110122111221122221221111121112222111211111111122221222222111121212122122222111111111111111111111111", "positions_angstrom": [[5.39, 8.342, 6.126], [2.246, 3.444, 6.21], [2.34, 6.485, 8.194], [3.597, 8.844, 11.253], [9.101, 5.181, 10.937], [2.5, 2.485, 12.244], [1.194, 2.421, 5.492], [0.856, 8.887, 6.709], [7.854, 4.31, 10.412], [4.861, 2.137, 6.825], [2.404, 6.354, 6.565], [0.125, 1.775, 7.818], [9.604, 9.55, 10.706], [1.341, 10.381, 6.271], [5.27, 7.155, 8.442], [6.27, 3.005, 6.837], [5.158, 4.375, 8.685], [3.371, 3.931, 10.368], [2.09, 1.146, 11.379], [6.48, 1.405, 12.776], [3.773, 2.955, 5.918], [7.704, 4.504, 8.72], [9.037, 0.015, 13.119], [5.725, 3.944, 13.88], [3.962, 6.274, 6.196], [1.108, 8.76, 8.306], [2.507, 8.072, 10.344], [6.443, 4.4, 7.689], [5.823, 9.786, 6.74], [7.312, 9.922, 6.151], [7.258, 0.245, 10.553], [1.628, 7.661, 5.97], [6.997, 4.728, 13.253], [6.789, 1.669, 11.146], [0.986, 2.712, 8.798], [5.941, 8.342, 9.297], [6.418, 5.698, 6.697], [5.719, 9.681, 8.368], [3.221, 10.458, 11.273], [0.239, 8.475, 12.853], [4.353, 1.982, 8.376], [0.433, 1.247, 6.314], [5.031, 0.62, 6.266], [8.786, 10.09, 6.704], [10.189, 9.836, 12.198], [5.082, 8.621, 10.628], [3.635, 8.113, 12.669], [1.553, 7.498, 9.208], [9.752, 8.802, 6.441], [9.444, 0.815, 5.852], [1.853, 4.984, 5.875], [2.633, 4.068, 11.83], [0.129, 5.154, 10.464], [7.258, 7.524, 14.758], [0.819, 0.482, 12.105], [3.354, 4.996, 12.931], [8.863, 3.576, 15.28], [5.425, 2.344, 10.615], [0.121, 3.906, 9.445], [8.699, 10.322, 8.319], [7.528, 8.307, 9.624], [6.796, 4.768, 11.617], [6.99, 6.229, 13.86], [0.369, 6.619, 9.839], [1.656, 1.731, 9.915], [2.088, 3.343, 7.809], [1.188, 4.792, 11.615], [8.305, 9.752, 9.778], [4.512, 3.147, 9.525], [7.977, 2.704, 10.721], [8.413, 4.028, 13.773], [5.295, 6.881, 6.84], [6.498, 1.008, 15.463], [7.754, 0.565, 24.503], [7.426, 9.315, 22.69], [5.1, 5.798, 20.255], [10.224, 0.78, 16.803], [6.21, 7.548, 20.914], [10.195, 0.57, 24.453], [4.898, 9.322, 22.494], [0.64, 4.208, 20.868], [3.318, 3.206, 17.999], [1.064, 4.065, 22.979], [2.504, 4.064, 24.505], [4.945, 7.57, 24.452], [8.9, 5.815, 24.079], [1.017, 0.551, 20.835], [7.754, 4.065, 24.508], [2.177, 2.315, 22.691], [2.27, 0.46, 19.081], [8.485, 3.813, 17.971], [4.639, 2.451, 16.536], [7.132, 2.238, 20.413], [3.279, 9.237, 19.651], [2.504, 0.564, 24.505], [10.473, 7.515, 16.808], [9.481, 2.074, 15.4], [4.325, 9.838, 16.556], [7.426, 2.317, 22.692], [3.649, 5.815, 24.08], [3.65, 9.314, 24.079], [6.314, 4.067, 22.98], [8.721, 5.717, 18.623], [10.495, 2.39, 20.24], [9.872, 9.648, 20.344], [2.176, 9.315, 22.69], [6.958, 2.242, 18.438], [6.184, 0.475, 20.832], [3.663, 1.033, 14.174], [4.138, 1.278, 18.773], [1.944, 0.972, 17.058], [6.23, 4.033, 20.86], [2.699, 7.265, 17.439], [4.473, 6.64, 15.36], [8.594, 8.05, 17.424], [1.063, 0.565, 22.98], [8.9, 2.316, 24.081], [10.195, 4.071, 24.449], [10.149, 2.322, 22.495], [9.924, 2.382, 18.171], [7.755, 7.565, 24.504], [1.064, 7.566, 22.977], [8.9, 9.315, 24.079], [2.504, 7.564, 24.503], [10.148, 9.324, 22.493], [10.148, 5.824, 22.494], [5.343, 9.162, 20.138], [8.764, 3.603, 20.12], [8.766, 8.332, 19.385], [10.004, 5.752, 20.244], [2.176, 5.814, 22.69], [4.672, 7.822, 16.912], [6.314, 7.565, 22.979], [3.358, 6.552, 20.628], [6.313, 0.565, 22.978], [6.827, 7.489, 16.379], [7.427, 5.814, 22.693], [10.195, 7.57, 24.45], [4.364, 4.524, 18.894], [3.649, 2.314, 24.081], [4.899, 2.321, 22.496], [4.944, 4.069, 24.452], [4.945, 0.567, 24.451], [4.898, 5.824, 22.495], [1.878, 2.445, 19.309], [7.352, 0.036, 13.969], [5.111, 2.28, 14.587], [5.153, 7.271, 18.745], [2.688, 10.412, 15.465], [8.761, 9.934, 16.889], [5.644, 0.862, 17.457], [0.353, 8.202, 14.817], [0.906, 5.858, 18.803], [1.044, 5.747, 16.727], [9.813, 4.563, 16.269], [8.824, 7.868, 14.964], [6.508, 8.798, 14.07], [0.627, 7.654, 20.678], [6.178, 9.678, 18.377], [8.897, 0.918, 20.416], [2.236, 4.217, 16.74], [1.244, 6.288, 14.73], [0.424, 10.06, 18.618], [2.415, 8.507, 14.946], [7.532, 3.663, 16.228], [3.128, 6.722, 13.946], [2.222, 7.407, 19.359], [0.592, 10.2, 15.295]]}, "structure_after_r2SCAN": {"cell_angstrom": [10.5, 10.5, 30.0], "elements": "O Si O Si O O O Si Si Si Si O O O O O O O Si O O O O O O O O Si Si O O O Si Si Si Si O O O O O Si O Si Si O O Si O O O Si Si Si O O Si O O O O O O O O O O Si Si O O Si O O O Hf Hf O O O O Hf Hf O O Hf O O O Hf Hf O Hf O O O O O O Hf Hf Hf O Hf Hf O O O O O O O O O Hf Hf Hf O O O O Hf Hf O O O Hf O O Hf O Hf Hf O Hf O O O O Hf O O O O O Sn Sn O Sn O Sn Sn O Sn O O O O O O O O O O O Sn Sn O", "tags": "000111001000100001110011001000101100001100001110000111111100111110111110122111221122221221111121112222111211111111122221222222111121212122122222111111111111111111111111", "positions_angstrom": [[5.39, 8.342, 6.126], [2.246, 3.444, 6.21], [2.34, 6.485, 8.194], [3.606, 8.893, 11.204], [9.055, 5.201, 10.925], [2.499, 2.511, 12.214], [1.194, 2.421, 5.492], [0.856, 8.887, 6.709], [7.823, 4.324, 10.376], [4.861, 2.137, 6.825], [2.404, 6.354, 6.565], [0.125, 1.775, 7.818], [9.679, 9.588, 10.578], [1.341, 10.381, 6.271], [5.27, 7.155, 8.442], [6.27, 3.005, 6.837], [5.158, 4.375, 8.685], [3.333, 3.898, 10.294], [2.131, 1.151, 11.347], [6.576, 1.424, 12.838], [3.773, 2.955, 5.918], [7.704, 4.504, 8.72], [9.036, -0.016, 12.922], [5.498, 3.922, 13.615], [3.962, 6.274, 6.196], [1.108, 8.76, 8.306], [2.504, 8.074, 10.348], [6.443, 4.4, 7.689], [5.823, 9.786, 6.74], [7.312, 9.922, 6.151], [7.273, 0.274, 10.542], [1.628, 7.661, 5.97], [6.715, 4.805, 13.026], [6.809, 1.67, 11.196], [0.986, 2.712, 8.798], [5.941, 8.342, 9.297], [6.418, 5.698, 6.697], [5.719, 9.681, 8.368], [3.286, 10.508, 11.147], [0.202, 8.408, 12.685], [4.353, 1.982, 8.376], [0.433, 1.247, 6.314], [5.031, 0.62, 6.266], [8.786, 10.09, 6.704], [10.224, 9.826, 12.079], [5.085, 8.594, 10.628], [3.584, 8.255, 12.673], [1.553, 7.498, 9.208], [9.752, 8.802, 6.441], [9.444, 0.815, 5.852], [1.853, 4.984, 5.875], [2.592, 4.077, 11.734], [0.08, 5.16, 10.45], [7.078, 7.598, 14.433], [0.929, 0.406, 12.109], [3.336, 5.094, 12.729], [8.556, 3.56, 14.975], [5.425, 2.334, 10.65], [0.121, 3.906, 9.445], [8.699, 10.322, 8.319], [7.525, 8.321, 9.636], [6.638, 4.853, 11.391], [6.633, 6.326, 13.574], [0.367, 6.62, 9.839], [1.633, 1.726, 9.912], [2.088, 3.343, 7.809], [1.126, 4.768, 11.602], [8.299, 9.769, 9.771], [4.537, 3.131, 9.526], [7.967, 2.743, 10.771], [8.16, 4.146, 13.526], [5.295, 6.881, 6.84], [6.314, 0.979, 15.409], [7.475, 0.509, 24.163], [7.147, 9.259, 22.35], [4.829, 5.75, 19.932], [10.075, 0.775, 16.516], [5.97, 7.498, 20.58], [9.916, 0.514, 24.112], [4.619, 9.265, 22.154], [0.414, 4.135, 20.548], [3.062, 3.158, 17.645], [0.785, 4.009, 22.639], [2.224, 4.008, 24.165], [4.666, 7.514, 24.112], [8.621, 5.759, 23.739], [0.76, 0.475, 20.479], [7.475, 4.009, 24.167], [1.898, 2.259, 22.351], [2.03, 0.417, 18.744], [8.2, 3.809, 17.648], [4.376, 2.405, 16.217], [6.89, 2.189, 20.11], [2.992, 9.171, 19.286], [2.225, 0.508, 24.165], [10.289, 7.504, 16.603], [9.007, 1.952, 15.027], [4.055, 9.824, 16.352], [7.147, 2.26, 22.352], [3.37, 5.758, 23.74], [3.371, 9.258, 23.738], [6.035, 4.011, 22.64], [8.423, 5.738, 18.282], [10.26, 2.342, 19.894], [9.595, 9.627, 20.017], [1.897, 9.259, 22.35], [6.703, 2.249, 18.148], [5.928, 0.442, 20.503], [3.62, 0.922, 13.888], [3.872, 1.259, 18.512], [1.731, 0.989, 16.723], [5.992, 3.997, 20.517], [2.438, 7.123, 17.178], [4.254, 6.524, 15.18], [8.35, 8.012, 17.039], [0.784, 0.509, 22.639], [8.621, 2.26, 23.74], [9.916, 4.014, 24.109], [9.87, 2.266, 22.155], [9.646, 2.359, 17.825], [7.476, 7.509, 24.164], [0.785, 7.509, 22.637], [8.62, 9.259, 23.739], [2.225, 7.508, 24.163], [9.869, 9.268, 22.153], [9.869, 5.768, 22.153], [5.07, 9.094, 19.818], [8.553, 3.628, 19.788], [8.469, 8.457, 18.951], [9.709, 5.611, 19.938], [1.897, 5.758, 22.35], [4.389, 7.792, 16.628], [6.035, 7.509, 22.639], [3.12, 6.582, 20.339], [6.034, 0.508, 22.638], [6.573, 7.588, 16.049], [7.148, 5.758, 22.353], [9.916, 7.514, 24.11], [4.033, 4.505, 18.586], [3.37, 2.258, 23.741], [4.62, 2.265, 22.156], [4.665, 4.013, 24.112], [4.666, 0.511, 24.111], [4.619, 5.768, 22.155], [1.609, 2.389, 18.966], [7.672, 0.176, 14.237], [5.082, 2.168, 14.297], [4.913, 7.226, 18.431], [2.53, 10.402, 15.135], [8.526, 9.928, 16.226], [5.38, 0.842, 17.218], [0.182, 8.141, 14.627], [0.62, 5.738, 18.511], [0.814, 5.676, 16.449], [9.578, 4.439, 15.974], [8.676, 7.604, 14.756], [6.651, 9.02, 13.823], [0.314, 7.616, 20.321], [5.954, 9.664, 18.112], [8.645, 0.903, 20.092], [1.934, 4.108, 16.396], [1.059, 6.246, 14.489], [0.09, 10.138, 18.227], [2.248, 8.446, 14.868], [7.232, 3.679, 15.923], [2.961, 6.745, 13.751], [1.923, 7.322, 19.064], [0.437, 10.184, 15.011]]}, "run_times": ["melt and quench of 2 cells with the learned potential PET-MAD, 64 runs (168 atoms): 2,210 to 6,397 s each on 4 vCPUs (AMD EPYC, Intel Xeon).", "r²SCAN relaxation, 126 runs (168 atoms): 108 to 1,826 s each on 16 vCPUs (AMD EPYC, Intel Xeon).", "HSE06 single point, 4 runs (168 atoms): 455 to 894 s each on 16 vCPUs (AMD EPYC, Intel Xeon)."]}